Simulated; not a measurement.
{"formula": "KSr2PuBr8", "space_group": "P2/m", "property": "relaxed structure and formation energy", "method": {"name": "r²SCAN+U (U = 1 eV on Pu)", "program": "dft", "known_error": "On 18 oxides and halides of Np and Pu in our tests, each left out of the fit of its elements' energies, it missed measured formation enthalpies by 0.04 eV per atom on average, but, partly against estimated enthalpies, it put some halides 0.05 to 0.27 too low."}, "notes": ["A learned potential took the relaxation's first steps, and DFT finished it. No distortion of lower symmetry was looked for, except any that an order of spins or orbitals brings, so the crystal may be unstable against one.", "The values with spin–orbit coupling rest on a further run, with no atom moved and the spins started along c. All the others leave it out.", "The hull is built from a list of measured and predicted phases of these elements, in the same method. Most of those were relaxed by a learned potential and then loosely by DFT, which in a few left the potential's cell as it was.", "The energies of the metals with a U, and of O₂, F₂ and Cl₂, each have a shift that is fitted to measured formation enthalpies.", "The density takes Pu's mass number as 244.", "A label such as Br1 counts that element's sites, in the structure's order.", "Our list of phases has no other structure of this formula, so none was compared.", "The moments on plutonium are the spins alone, without the orbital moment, which opposes the spin and is usually as large or larger. The real moments on plutonium, and their order, may be quite different, or they may vanish. With five 5f electrons plutonium's real moment is about 1 μB at most, and with six it is zero, so a larger spin here doesn't mean a larger real moment.", "Plutonium has no stable isotope, so this crystal is radioactive.", "The formation energy isn't corrected for spin–orbit coupling.", "In our tests on NpO₂ and PuO₂, the gap in r²SCAN+U was 0.9 to 1.4 eV too narrow (against the measured gaps in McCleskey et al., J. Appl. Phys. 113, 013515, 2013).", "With spin–orbit coupling a gap in r²SCAN+U is usually too narrow, so it needn't be nearer the real one than the gap without.", "r²SCAN+U can choose the wrong magnetic order, or give one to a crystal that really has none."], "caution": "Some of these results are doubtful; see the notes after them.", "structure": {"cell": {"a": 6.891, "b": 9.335, "c": 7.165, "beta": 89.94}, "sites": [["K", "1a", 0, 0, 0], ["Sr", "2l", 0.5, 0.2468, 0.5], ["Pu", "1b", 0, 0.5, 0], ["Br", "2m", 0.2638, 0, 0.3596], ["Br", "2n", 0.2526, 0.5, 0.3346], ["Br", "4o", 0.2414, 0.2793, 0.8467]], "relaxed_in": "r²SCAN+U (U = 1 eV on Pu)", "before_relaxation": {"source": "a calculated one from the Alexandria database", "space_group": "P2/m", "cell": {"a": 7.019, "b": 9.411, "c": 7.178, "beta": 90.05}, "sites": [["K", "1a", 0, 0, 0], ["Sr", "2l", 0.5, 0.2473, 0.5], ["Pu", "1b", 0, 0.5, 0], ["Br", "2m", 0.2687, 0, 0.3596], ["Br", "2n", 0.2576, 0.5, 0.3267], ["Br", "4o", 0.2372, 0.2824, 0.8435]]}}, "values": {"formation_energy_eV_per_atom": -2.176, "energy_above_hull_meV_per_atom": 44, "band_gap_eV": 1.99, "gap_is_direct": true, "least_direct_gap_eV": 1.99, "density_g_per_cm3": 3.95, "volume_Å3_per_atom": 38.41, "magnetic_order": "ferromagnetic", "kind_of_order_is_decided_in_this_method": false, "net_moment_μB_per_formula_unit": 5.0, "band_gap_with_spin_orbit_eV": 1.87, "dimensions_of_bonding": 3, "is_polar": false, "nearest_neighbours_Å": {"Pu–Br": 2.87, "Sr–Br": 3.0, "K–Br": 3.15}, "neighbours": {"K": "6 Br (2 at 3.15 and 4 at 3.28 Å) [KBr₆ octahedron, angles 75 to 105°]", "Sr": "6 Br (2 at 3.00, 2 at 3.07 and 2 at 3.15 Å) [SrBr₆ octahedron, angles 79 to 99°]", "Pu": "6 Br (4 at 2.87 and 2 at 2.96 Å) [PuBr₆ octahedron]", "Br1": "2 Sr at 3.00 Å and 1 K at 3.15 Å", "Br2": "1 Pu at 2.96 Å and 2 Sr at 3.15 Å", "Br3": "1 Pu at 2.87 Å, 1 Sr at 3.07 Å and 1 K at 3.28 Å"}, "lowest_mixture_of_other_formulas": [{"formula": "SrBr2", "space_group": "Pnma", "share_of_atoms": 0.5, "formation_energy_eV_per_atom": -2.42, "structure_is_from": "the Materials Project"}, {"formula": "K2PuBr5", "space_group": "Pnma", "share_of_atoms": 0.333, "formation_energy_eV_per_atom": -2.038, "structure_is_by_analogy": true}, {"formula": "PuBr3", "space_group": "C2/m", "share_of_atoms": 0.167, "formation_energy_eV_per_atom": -1.983, "structure_is_from": "the Materials Project"}], "energy_above_that_mixture_meV_per_atom": 44}, "notes_on_the_results": {"notes": ["The lowest orders that were compared lie within 1 meV per magnetic atom of each other, so in this method the crystal would order only below about 10 K, if at all, unless other pairs of spins couple more strongly.", "Through its 6 Br, Sr shares edges with 2 Sr, and corners with 4 Pu. Through its 6 Br, Pu shares corners with 8 Sr. That count leaves out K.", "The formation energy is relative to bcc K, fcc Sr (ferromagnetic in r²SCAN, unlike the real metal; the moments lower that metal by about 8 meV per Sr atom), Pu's fitted energy and solid Br₂.", "The magnetic order is undecided, since the lowest states are too close to rank with confidence.", "Occupations of the f shells' natural orbitals, out of 1 for each spin, with U = 1 eV on Pu: Pu, majority 1.00 × 2, 0.99 × 3, 0.07 × 2 and minority 0.04 × 2, 0.03, 0.02, 0.01 × 2, 0.00. These 5f orbitals are found without spin–orbit coupling, which would mix them, so the real states are combinations of them.", "The electrons with a U may settle in several states, and this is the lowest that a search found in this cell.", "The band gap is direct, at the zone-boundary point k = (0.5, 0, 0). Both edges of the gap belong to the majority spin. The valence bands are as high at the zone-boundary point k = (0, 0.5, 0), to within 0.01 eV. Here k is in the reciprocal axes of the conventional cell."]}, "run_times": {"relaxation_and_ground_state": ["The learned potential PET-OMat, first guess at the structure, which DFT may not use (12 atoms): 8 s on 4 vCPUs (Intel Xeon).", "r²SCAN+U single point, 13 runs (spin-polarised): from 24 s to 79 s (both of those: 24 atoms, 8 k-points, light settings) on 4 vCPUs, summing to 11 min.", "r²SCAN+U search for the lowest filling of the orbitals, 2 runs (12 atoms, 8 k-points, spin-polarised, light settings): 36 s to 4.1 min each on 4 vCPUs (Intel Xeon).", "r²SCAN+U relaxation, 4 runs (spin-polarised): from 1.8 min (12 atoms, 96 k-points, 2 steps) to 4.1 min (12 atoms, 24 k-points, 9 steps) on 16 vCPUs (Intel Xeon), summing to 11 min.", "r²SCAN+U single point with band energies, 3 runs (12 atoms, spin-polarised): from 29 s (16 k-points, bands at 18 k-points) to 81 s (96 k-points, bands at 66 k-points) on 16 vCPUs (Intel Xeon), summing to 2.7 min.", "r²SCAN+U+SOC single point with band energies, 2 runs (12 atoms, 16 k-points): 4.5 min (bands at 18 k-points) and 21 min (with a search for the band edges over many further k-points) on 16 vCPUs (Intel Xeon).", "Together these used 11 vCPU-hours."]}}